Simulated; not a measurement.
{"formula": "Rb2FeI4", "space_group": "P2_1", "property": "spontaneous polarisation and its reversal", "method": {"name": "r²SCAN+U+rVV10 (U = 2.5 eV on Fe), by the Berry phase along a path from a relaxed non-polar structure, at 0 K", "program": "The DFT code, with our own scripts for that structure, the path, the branch and the barrier", "known_error": "In our tests on 22 ferroelectric phases, the polarisation at 0 K was typically 28% from the one measured at finite temperature and usually too high, by half or more in all five with barriers under 5 meV per atom. At worst it was 6.6 times the measured one in SrBi₂Ta₂O₉ and 3.5 times in Sn₂P₂S₆, or 1.9 and 2.3 times other published values, which we took up only after seeing those misses. No measurement tests the barrier or the field."}, "notes": ["The polarisation is the change from the reference, a non-polar structure halfway to the reversed crystal, on the one branch that the Berry phase follows over 6 points of a path from there to the crystal, which are interpolated and not relaxed. It is the charge that this route carries, and one that moves other atoms, or turns whole molecules, can give another size or the opposite sign.", "The shifts of the crystal's sites run from the reference to the crystal, and are measured from the mean of the I atoms.", "The reference is the top of the path. Another route could be easier.", "References were sought only in the crystal's primitive cell. An antipolar order that needs a larger cell wasn't tried, and could lie far lower, even below the crystal.", "The values leave out spin–orbit coupling.", "The remaining notes are on the crystal's structure and ground state.", "In our tests on five chlorides and bromides, the gap in r²SCAN with a U was up to 1.5 eV too narrow.", "With spin–orbit coupling a gap in r²SCAN+U+rVV10 is usually too narrow, so it needn't be nearer the real one than the gap without.", "r²SCAN+U+rVV10 can choose the wrong magnetic order, or give one to a crystal that really has none."], "caution": "Some of these results are doubtful; see the notes after them.", "structure": {"cell": {"a": 7.684, "b": 8.155, "c": 10.189, "beta": 109.64}, "sites": [["Rb", "2a", 0.202, 0, 0.0432], ["Rb", "2a", 0.2796, -0.0058, 0.5785], ["Fe", "2a", 0.2106, 0.5207, 0.7917], ["I", "2a", 0.0008, 0.7548, 0.2684], ["I", "2a", 0.0329, 0.2656, 0.2756], ["I", "2a", 0.3826, 0.5432, 0.0655], ["I", "2a", 0.4169, 0.5263, 0.63]], "relaxed_in": "r²SCAN+U+rVV10 (U = 2.5 eV on Fe)", "starting_structure": "a calculated one from the Materials Project"}, "values": {"spontaneous_polarisation_μC_per_cm2": 2.6, "switching_barrier_upper_bound_meV_per_atom": 0.7, "polar_well_depth_upper_bound_meV_per_atom": null, "ideal_switching_field_upper_bound_MV_per_cm": null, "its_components_along_the_axes_μC_per_cm2": {"b": -2.6}, "quanta_between_branches_μC_per_cm2": {"b": 21.7}, "shifts_along_the_polarisation_Å": {"Rb1": 0.18, "Rb2": 0.23, "Fe": 0.01, "I1": 0.1, "I2": 0.1, "I3": -0.17, "I4": -0.03}, "reference_band_gap_eV": 2.64, "reference_energy_above_the_crystal_meV_per_atom": null, "reference_structure": {"space_group": "P2_1/m", "cell": {"a": 7.658, "b": 8.134, "c": 10.235, "beta": 109.77}, "sites": [["Rb", "2e", 0.2024, 0.25, 0.0436], ["Rb", "2e", 0.2741, 0.25, 0.5763], ["Fe", "2e", 0.7837, 0.25, 0.2057], ["I", "2e", 0.586, 0.25, 0.3723], ["I", "2e", 0.6187, 0.25, 0.9321], ["I", "4f", 0.0163, 0.5049, 0.2703]]}}, "ground_state": {"method": "r²SCAN+U+rVV10", "program": "dft", "energy_above_hull_meV_per_atom": 0, "magnetic_order": "antiferromagnetic"}, "notes_on_the_results": {"notes": ["So low a barrier is near the least that the calculation resolves, and heat or zero-point motion may leave the real crystal non-polar.", "Relaxed with its symmetry held, the reference came out 0.7 meV per atom above the crystal. It is given with its own axes, origin and order of sites.", "The ideal field, which is too unsure to be given as a value, came out as 1.5 MV/cm, from the path's steepest slope of the energy against the polarisation, with the whole crystal turning over at once. Real crystals switch at far lower fields, by moving the walls between domains, if they don't break down first.", "The path has a gap at every point that was calculated.", "With a U this crystal's electrons have several states, which weren't searched again in the reference. That could therefore lie lower, so its energy, the well's depth and the field aren't given as values. Where a reference slides back into the crystal, it is relaxed again from a symmetric filling of the orbitals, which can leave it tens of meV per atom too high."]}, "run_times": {"this_property": ["r²SCAN+U+rVV10 relaxation, 4 runs (14 atoms, spin-polarised): from 46 s (72 k-points, 2 steps) to 2.4 min (3×3×3 k-mesh, 8 steps) on 16 vCPUs, summing to 5.5 min.", "r²SCAN+U+rVV10 single point with band energies, 2 runs (14 atoms, 72 k-points, spin-polarised): 2.1 min (bands at 118 k-points) and 2.9 min (bands at 86 k-points) on 16 vCPUs (AMD EPYC).", "r²SCAN+U+rVV10 single point with Berry-phase polarisation, 6 runs (14 atoms, 36 k-points, spin-polarised): 34 to 70 s each on 16 vCPUs, summing to 4.5 min.", "Together these used 4.0 vCPU-hours."]}}